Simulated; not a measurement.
{"property": "the formation energy and dipole of a step, from a vicinal face", "crystal": "fcc Ir", "terrace": "(100)", "step": "the step along [010]", "vicinal_face": "(501)", "PBEsol_sizes_ang": {"terraces' width": 9.59, "step's period": 3.84, "step's height": 1.92}, "series": ["The step along [010] on Ir(100), by the terraces' width", "The step along [010] between (100) terraces, on the (501) faces of fcc crystals, by the crystal"], "method": "Plane-wave PAW DFT in VASP 6.6.1, in r²SCAN+rVV10, PBEsol, RPBE and LDA, with the dataset Ir (made for PBE), a cutoff of 400 eV and 0.3 eV of first-order Methfessel–Paxton smearing, from which the energies are extrapolated to none. In rVV10, b is 11.95. PBEsol relaxed the atoms, keeping their symmetry, until no force passed 0.005 eV/Å, with rough real-space projectors and 24 k-points in the whole zone. Each method's energy is a single point on that structure, stretched to the method's own bulk lattice, on 108 k-points in PBEsol and as dense a mesh in the others. Each slab's energy includes a small correction for the truncation of its Ewald sum. The runs have no spin. There is no spin–orbit, zero-point or thermal term. No reconstruction was tried, though some real faces and edges have one.", "definitions": "A vicinal face is a regular staircase of terraces and steps, each one layer high. The step's energy is the face's energy less that of its terraces, for each period or length of step, so it includes the steps' interaction at this spacing. The terraces' part is read from a straight line through the energies of relaxed flat slabs of 4 to 14 layers, whose single points have 1682 k-points, at as many Ir atoms for the area projected on the terrace. That fit, and the mean that gives the terrace's work function, weight the thicker slabs more. The dipole is the fall in the work function from the flat terrace's, times the face's area for each period of step and the vacuum's permittivity, and is positive with its positive end outward. Each slab was cut from the bulk crystal with a centre of inversion, so that its two faces are alike, and no atom is held. Lengths are in Å, and atoms are listed from the outermost in. Neighbours are those within 3.25 Å as cut. An atom's move and the mean change in its distances to them are from the slab as cut. Its d centre is the mean energy of its filled d states, relative to the Fermi level.", "known_errors": "This method missed our check against 13 measured step energies, some of which are free energies at high temperature. r²SCAN+rVV10's median error was 17% (PBEsol 11%, LDA 14%, RPBE 41%), within our mark of 20%, but only 61% of clearly different pairs came in the right order, where we asked for 80%. Its eight values on Cu, Ag, Pt and Pb were all within 20%, and two on TiN(100) within 31%. On Nb(110) it was five times the measured value, whose surface probably held oxygen. Its dipoles were 28% under the measured one on Cu(111), and 76% under on Pt(111). In PBEsol tests, steps' energies on Cu(111), Cu(100), Ru(0001), Mo(110) and Ir(111) stayed within ±1.5% in slabs 16 to 24 Å thick. Al's were up to 17% higher at 18 Å than at 24 Å with a denser k-mesh and wider smearing, and their dipoles were up to 3.5 times as large, or of the other sign. From 24 to 36 Å, four of Al's then stayed within ±3%, though their dipoles still moved by 10 to 28%. One on Ir(110) varied by ±9% from 18 to 30 Å, one on Pb(100) by ±10% from 18 to 24 Å, and one on Pb(111) by ±13% from 18 to 36 Å. On wide terraces of Cu and Ag, a k-mesh 1.7 times as dense each way moved them by 1 to 3%. Relaxing in each method moved those on Cu, Ru, Mo and TiN(100) by at most 0.5%. None of 13 steps found a lower structure when shaken in a cell twice as long.", "step_energy_meV_per_period": {"r²SCAN+rVV10": 508, "PBEsol": 534, "RPBE": 401, "LDA": 561}, "step_energy_meV_per_ang": {"r²SCAN+rVV10": 131.9, "PBEsol": 139.2, "RPBE": 103.1, "LDA": 146.8}, "agreement": "The methods agree on its sign, and their range is 32% of their mean.", "changes_in_PBEsol's_energy_per_period_in_numerical_checks": {"a slab about 13 Å thick in place of 18": "+6 meV (1%)", "a k-mesh about 1.25 times as coarse each way": "+2 meV (0%)", "the two flat slabs of the nearest thicknesses in place of the line through all": "+22 meV (4%)"}, "trial_with_spin": "In r²SCAN+rVV10, on the relaxation's k-mesh and begun with 1 μB on each transition-metal atom, the thinner slab kept no moment over 0.05 μB.", "vicinal_face's_surface_energy_J_per_m2": {"r²SCAN+rVV10": 3.675, "PBEsol": 3.472, "RPBE": 2.748, "LDA": 3.627}, "vicinal_face's_work_function_eV": {"r²SCAN+rVV10": 5.43, "PBEsol": 5.41, "RPBE": 5.15, "LDA": 5.64}, "step_dipole_debye_per_period": {"r²SCAN+rVV10": 0.291, "PBEsol": 0.268, "RPBE": 0.26, "LDA": 0.26}, "change_in_PBEsol's_dipole_on_the_thinner_slab": "-0.004 debye (2%)", "in_PBEsol": {"missing_neighbours_per_period_beyond_the_terraces'": 2.0, "estimate_from_the_terrace's_energy_and_square_roots_of_neighbour_counts_meV_per_period": 848, "fall_in_the_step's_energy_by_relaxation_meV_per_period": 159, "slab": {"face": "(501)", "atoms": {"Ir": 47}, "thickness_in_the_terrace's_layers": 9.4, "cell_ang": [[3.835, 0.0, 0.0], [0.0, 9.778, 0.0], [0.0, 0.0, 29.3]], "upper_face's_atoms_that_lack_neighbours": ["Ir at 1.92 4.09 23.12; 6 neighbours; moved by +0.00 -0.05 -0.18; bonds -3.4%; d centre -2.71 eV", "Ir at 0.00 2.28 22.79; 8 neighbours; moved by +0.00 +0.03 -0.13; bonds -1.9%; d centre -3.04 eV", "Ir at 1.92 0.41 22.44; 8 neighbours; moved by +0.00 +0.03 -0.10; bonds -1.3%; d centre -2.96 eV", "Ir at 0.00 8.28 22.09; 8 neighbours; moved by +0.00 +0.01 -0.09; bonds -1.2%; d centre -2.94 eV", "Ir at 1.92 6.39 21.77; 9 neighbours; moved by +0.00 -0.01 -0.03; bonds -1.0%; d centre -3.22 eV", "Ir at 0.00 4.55 21.46; 11 neighbours; moved by +0.00 +0.04 +0.04; bonds -0.8%; d centre -3.72 eV"]}}, "terrace's_surface_energy_J_per_m2": {"r²SCAN+rVV10": 3.528, "PBEsol": 3.308, "RPBE": 2.632, "LDA": 3.453}, "terrace's_work_function_eV": {"r²SCAN+rVV10": 5.72, "PBEsol": 5.68, "RPBE": 5.4, "LDA": 5.91}, "bulk_lattices_ang": {"r²SCAN+rVV10": {"a": 3.848}, "PBEsol": {"a": 3.835}, "RPBE": {"a": 3.888}, "LDA": {"a": 3.826}}, "run_times": ["r²SCAN+rVV10 fit of a bulk lattice, in VASP (1 atoms): 113 s on 16 vCPUs (AMD EPYC).", "PBEsol fit of a bulk lattice, in VASP (1 atoms): 34 s on 16 vCPUs (AMD EPYC).", "RPBE fit of a bulk lattice, in VASP (1 atoms): 33 s on 16 vCPUs (AMD EPYC).", "LDA fit of a bulk lattice, in VASP (1 atoms): 56 s on 16 vCPUs (AMD EPYC).", "PBEsol relaxation of a slab, in VASP, 2 runs (34 to 47 atoms): 317 to 522 s each on 32 vCPUs (AMD EPYC).", "r²SCAN+rVV10 single point of a slab, in VASP, 2 runs (34 to 47 atoms): 391 to 2,747 s each on 32 vCPUs (AMD EPYC).", "PBEsol relaxation of a slab, in VASP, 11 runs (4 to 14 atoms): 52 to 1,375 s each on 16 vCPUs (AMD EPYC, Intel Xeon).", "r²SCAN+rVV10 single point of a slab, in VASP, 13 runs (4 to 14 atoms): 196 to 3,228 s each on 16 vCPUs (AMD EPYC, Intel Xeon).", "PBEsol single point of a slab, in VASP, 3 runs (34 to 47 atoms): 596 to 1,266 s each on 32 vCPUs (AMD EPYC, Intel Xeon).", "PBEsol single point of a slab, in VASP, 19 runs (4 to 14 atoms): 46 to 1,279 s each on 16 vCPUs (AMD EPYC, Intel Xeon).", "RPBE single point of a slab, in VASP (47 atoms): 1,249 s on 32 vCPUs (AMD EPYC).", "RPBE single point of a slab, in VASP, 13 runs (4 to 14 atoms): 70 to 662 s each on 16 vCPUs (AMD EPYC, Intel Xeon).", "LDA single point of a slab, in VASP (47 atoms): 1,620 s on 32 vCPUs (AMD EPYC).", "LDA single point of a slab, in VASP, 17 runs (4 to 14 atoms): 51 to 908 s each on 16 vCPUs (AMD EPYC, Intel Xeon)."]}